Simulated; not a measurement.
{"formula": "Hg3O(AsO4)", "space_group": "P2_1/c", "property": "band gap", "method": {"name": "HSE06, without phonons or spin–orbit coupling, but for the values that name the coupling", "program": "dft", "known_error": "In our tests on 150 semiconductors to which it gave 1 to 4 eV, HSE06 missed the measured gap by 0.3 eV on average, and was up to about 1 eV too narrow in ionic ones."}, "notes": ["HSE06's band edges were sought on its k-mesh, at points where the ground state's bands lie at or near their edges, and where its own levels pointed to a narrower gap. So a place that symmetry doesn't fix is usually taken from those bands, and is only rough.", "The change that spin–orbit coupling makes to the gap is from HSE06 made self-consistent with it.", "Coordinates of k are in the reciprocal axes of the conventional cell."], "structure": {"cell": {"a": 7.06, "b": 9.103, "c": 10.538, "beta": 122.09}, "sites": [["Hg", "4e", 0.0415, 0.131, 0.0524], ["Hg", "4e", 0.2292, 0.0089, 0.4867], ["Hg", "4e", 0.3422, 0.1383, 0.845], ["As", "4e", 0.2985, 0.7405, 0.2907], ["O", "4e", 0.0469, 0.6781, 0.2468], ["O", "4e", 0.1433, 0.1372, 0.6157], ["O", "4e", 0.3299, 0.7313, 0.1433], ["O", "4e", 0.3454, 0.5824, 0.8553], ["O", "4e", 0.4894, 0.1315, 0.0749]], "relaxed_in": "r²SCAN", "starting_structure": "a calculated one from the Materials Project"}, "values": {"band_gap_eV": 2.63, "gap_type": "indirect", "valence_top_at": "Γ", "conduction_bottom_at": "near k = (0, 0.39, 0)", "least_direct_gap_eV": 2.69, "least_direct_gap_at": "near k = (0, 0.39, 0)", "band_gap_with_spin_orbit_eV": 2.63, "least_direct_gap_with_spin_orbit_eV": 2.69}, "ground_state": {"method": "r²SCAN", "program": "dft", "energy_above_hull_meV_per_atom": 0, "band_gap_eV": 1.92, "band_gap_with_spin_orbit_eV": 1.88, "magnetic_order": "none"}, "notes_on_the_results": {"notes": ["At their nearest, the two edges' k-points lie 0.27 Å⁻¹ apart."]}, "run_times": {"this_property": ["HSE06 single point with band energies (36 atoms, 24 k-points, bands at 7 k-points): 65 s on 32 vCPUs (AMD EPYC).", "HSE06 single point with band energies (36 atoms, 8 k-points, bands at 1 k-point): 30 s on 16 vCPUs (AMD EPYC).", "HSE06+SOC single point with band energies (36 atoms, 8 k-points, bands at 1 k-point): 2.6 min on 32 vCPUs (AMD EPYC).", "Together these used 2.1 vCPU-hours."]}}